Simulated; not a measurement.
{"formula": "Sr3Al2N4", "space_group": "Pnna", "property": "spin–orbit splittings at the band edges", "method": {"name": "r²SCAN with spin–orbit coupling", "program": "dft", "known_error": "In our tests on 11 semiconductors with no atom heavier than tellurium, r²SCAN's split-off energies were typically 5% under the measured ones (in Carrier and Wei, arXiv:cond-mat/0403409), while its gaps are usually too narrow, and its spin splittings have had only one test against measurement (Sakano et al., arXiv:1205.3005)."}, "notes": ["The bands, and so the gap, were made self-consistent with spin–orbit coupling, with no atom moved.", "The crystal has an inversion, which with time reversal keeps every level twofold, so no band's spins are split.", "Coordinates of k are in the reciprocal axes of the conventional cell.", "The remaining notes are on the crystal's structure and ground state.", "The gap in r²SCAN is typically 20 to 30% too narrow, by our tests."], "caution": "The crystal's structure or ground state is in some doubt; see the notes after the results.", "structure": {"cell": {"a": 5.908, "b": 9.981, "c": 9.565}, "sites": [["Sr", "4c", 0.25, 0, 0.0949], ["Sr", "8e", 0.1167, 0.1551, 0.4151], ["Al", "4c", 0.25, 0, 0.77], ["Al", "4d", 0.6697, 0.25, 0.25], ["N", "8e", 0.0205, 0.0973, 0.6703], ["N", "8e", 0.132, 0.646, 0.6283]], "relaxed_in": "r²SCAN", "starting_structure": "a calculated one from the Materials Project"}, "values": {"r²SCAN_gap_without_the_coupling_eV": 2.43, "r²SCAN_gap_with_the_coupling_eV": 2.43, "valence_top_at": "near k = (0, 0, 0.33)", "conduction_bottom_at": "Γ", "valence_spin_splitting_meV": 0, "valence_spin_splitting_coefficient_α_eV_Å": 0, "conduction_spin_splitting_meV": 0, "conduction_spin_splitting_coefficient_α_eV_Å": 0}, "ground_state": {"method": "r²SCAN", "program": "dft", "energy_above_hull_meV_per_atom": 0, "magnetic_order": "none"}, "notes_on_the_results": {"notes": ["Without the coupling, neither edge is a threefold level that lies clear of the other bands, so no split-off energy is given.", "The remaining notes are on the crystal's structure and ground state.", "Learned potentials relaxed some other structures of this formula and put them higher, and DFT didn't calculate them, so one may still be lower."]}, "run_times": {"this_property": ["r²SCAN+SOC single point with band energies (36 atoms, 16 k-points, with a search for the band edges over many further k-points): 36 s on 16 vCPUs (AMD EPYC)."]}}